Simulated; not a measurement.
{"formula": "NbCoB2", "space_group": "Pnma", "property": "altermagnetism and spin splitting", "method": {"name": "r²SCAN", "program": "The DFT code and BoltzTraP2 26.3.1", "known_error": "Its classing of a given order agreed with a second analysis for all 137 antiferromagnets in our tests, and r²SCAN overstated the largest splitting by 40% in the one metal that we set against photoemission (Yang et al., arXiv:2405.12575)."}, "notes": ["A mean splitting is over a k-mesh with points where symmetry allows no splitting, which in our tests made it typically 5% too low, and can hide most of a small one.", "The remaining notes are on the crystal's structure and ground state.", "r²SCAN can give a metal moments that are too large, or that the real one lacks, and can choose the wrong order."], "caution": "Some of these results are doubtful; see the notes after them.", "structure": {"cell": {"a": 6.061, "b": 3.083, "c": 8.213}, "sites": [["Nb", "4c", 0.1328, 0.25, 0.1323], ["Co", "4c", 0.4956, 0.25, 0.8871], ["B", "4c", 0.168, 0.25, 0.8302], ["B", "4c", 0.2425, 0.25, 0.4226]], "relaxed_in": "r²SCAN", "starting_structure": "a measured one from the Crystallography Open Database"}, "values": {"is_altermagnet": true, "largest_spin_moment_within_a_sphere_μB": 1.12, "wave_type": "d", "mean_splitting_in_the_top_1_eV_of_filled_states_eV": 0.05, "mean_splitting_in_the_bottom_1_eV_of_empty_states_eV": 0.057, "largest_splitting_in_those_filled_states_eV": 0.362, "largest_spin_polarisation_of_a_current_percent": null, "is_clearly_below_other_sorts_of_order": false, "best_other_order_less_best_altermagnet_meV_per_magnetic_atom": 1.0}, "ground_state": {"method": "r²SCAN", "program": "dft", "energy_above_hull_meV_per_atom": null, "magnetic_order": "antiferromagnetic"}, "notes_on_the_results": {"notes": ["In the calculated order, spins are parallel out to 3.08 Å, and opposed in all of the Co–Co pairs at 3.77 Å and in all at 4.87 Å. The real crystal's pattern can be another.", "It is an altermagnet, of d-wave type. No translation or inversion takes one spin's atoms to the other's, but a twofold screw rotation does. So the two spins' bands are split, with a sign that changes across two surfaces through Γ. Of the orders that were searched, the best that isn't an altermagnet lies 5.5 meV per Co higher. An order that alternates from cell to cell is no altermagnet. For each of the 7 distinct ways to double the cell, the one that is most like this order was also run, with no atom moved from this order's own relaxed structure. The lowest of those, which alternates across the (100) planes, lies within 4 meV per Co of it, which is too close to rank. The energy that is given for the best other order counts the lowest of the doubled cells too.", "The splittings leave out spin–orbit coupling, and are between each band and the same band of the other spin at its k-point. The largest splitting found in the top 1 eV of the filled states is 0.36 eV, between −0.30 and +0.06 eV from the Fermi level, at a point near k = (0.21, 0.22, 0.25). Bands are paired in order of energy, which understates a splitting where they cross. By BoltzTraP2, at 300 K and with one relaxation time for both spins, a current is polarised by 1% at most, which is less than the k-mesh resolves. Here k is in the reciprocal axes of the conventional cell."]}, "run_times": {"this_property": ["BoltzTraP2, band interpolation and Boltzmann transport for one spin (16 atoms, 8 bands, 366 irreducible k-points): 3 s on 16 vCPUs (AMD EPYC).", "r²SCAN single point, 13 runs (spin-polarised): from 3.6 min to 68 min (both of those: 32 atoms, 144 k-points) on 4 vCPUs (Intel Xeon), summing to 3.3 h.", "Together these used 13 vCPU-hours."]}}